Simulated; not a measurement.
{"formula": "Sr2SnRuO6", "space_group": "Fm-3m", "property": "magnetic ground state among collinear orders", "method": {"name": "r²SCAN", "program": "dft", "known_error": "On oxides and halides that come out as metals without a U in our tests, it told rightly whether a magnet has a net moment or is an antiferromagnet in 25 of 44, and gave moments to 32 of 38 that have no magnetic order. Its competing phases and elements may have used any of our builds. Put on one zero, their energies agreed within 0.13 meV per atom in nine of ten, but about one magnetic run in fifty ended in another state."}, "notes": ["The moments are spins alone, and a site's is that within a sphere whose radius is about 0.4 of its atom's shortest bond. That holds only a third to three quarters of a 4d or 5d ion's spin.", "The values with spin–orbit coupling rest on a further run, with no atom moved and the spins started along c. All the others leave it out.", "Without a U, r²SCAN can turn an insulating oxide or halide with moments into a metal.", "The magnetic orders were compared without spin–orbit coupling, which is strong on Ru, and can change which is lowest.", "r²SCAN can give a metal moments that are too large, or that the real one lacks, and can choose the wrong order."], "caution": "Some of these results are doubtful; see the notes after them.", "structure": {"cell": {"a": 8.012}, "sites": [["Sr", "8c", 0.25, 0.25, 0.25], ["Sn", "4a", 0, 0, 0], ["Ru", "4b", 0.5, 0.5, 0.5], ["O", "24e", 0.2524, 0, 0]], "relaxed_in": "r²SCAN", "starting_structure": "a calculated one from the Alexandria database"}, "values": {"magnetic_order": "antiferromagnetic", "kind_of_order_is_decided_in_this_method": true, "net_moment_μB_per_formula_unit": 0.0, "site_moments_μB": {"Ru": [1.08, -1.08], "O": [0.12, -0.12, 0.02, -0.02]}, "with_spin_orbit": {"sizes_of_spin_moments_μB": {"Ru": 1.08}}, "without_it_on_the_same_k_points": {"sizes_of_spin_moments_μB": {"Ru": 1.09}}, "list_of_orders_from_another_structure_or_filling": [{"order": "spins opposed in half of the Ru–Ru pairs at 5.66 Å", "energy_meV_per_magnetic_atom": -3.3}, {"order": "parallel spins", "energy_meV_per_magnetic_atom": 0}, {"order": "the ground state's order (spins opposed in 2/3 of the Ru–Ru pairs at 5.66 Å)", "energy_meV_per_magnetic_atom": 9.1}, {"order": "no moments", "energy_meV_per_magnetic_atom": 430}]}, "ground_state": {"method": "r²SCAN", "program": "dft", "energy_above_hull_meV_per_atom": 76}, "notes_on_the_results": {"notes": ["By their coarse meshes of k-points, the list's energies can be several meV off.", "The runs in the list of orders had another structure, spin state or filling of the orbitals than the ground state, so their energies don't measure the coupling of its spins.", "Spins are opposed in 2/3 of the Ru–Ru pairs at 5.67 Å and in none at 8.01 Å. The spins form alternating (100) layers, 4.0 Å apart.", "This is the lowest state found from eight collinear starts. The list's distances and energies, per Ru, are from rougher runs with fewer k-points, on the structure to which parallel spins first relaxed. With the two compared states relaxed and with the full k-points, this state lies 31 meV per Ru below parallel spins. The order that is lowest in the list has no final run to set against this one, so the pattern of the opposed spins is in doubt.", "Parallel spins gain 26 meV per Ru on leaving the crystal's symmetry, under which the electrons share a degenerate level's orbitals equally. That comes from filling some of those orbitals rather than others, together with the distortion, and mostly from the filling if the atoms hardly move. The comparison of the orders allows for it.", "In its magnetic order, a distortion strains the crystal by up to 1.2% and shifts atoms by up to 0.03 Å, which is averaged out in the structure that is given. Before that averaging, Ru has 6 O (2 at 1.93 and 4 at 2.01 Å).", "Spin–orbit coupling takes the ground state's density of states at the Fermi level from 0.06 to 0.09 per eV per atom."]}}